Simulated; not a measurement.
{"formula": "Cu2PtGa", "space_group": "F-43m", "property": "optical response and colour of a metal", "method": {"name": "r²SCAN", "program": "dft", "known_error": "In our tests on 21 metals, its reflectance near 633 nm missed the measured one by 4 percentage points in the median, but by 19 to 28 in copper, TiN and AuAl₂, and in an earlier test by 38 in VN."}, "notes": ["The spectrum is that of independent particles, without local fields or spin–orbit coupling. The free electrons' damping isn't calculated, but taken as 0.1 eV. The transitions between bands are smeared by 0.1 eV, and their lifetimes, which would smooth peaks and dips, are left out.", "A reflectance is a flat surface's at normal incidence, and the colour is that of its mirror reflection in daylight. They and ε are means over polarisations. The film is free-standing and has that mean ε, and the sunlight is AM1.5G. The sphere is far smaller than the wavelength, and a value for a range is a mean over photon energy.", "r²SCAN puts the filled d bands of Cu too high, so any transitions from them begin too low, in a true metal by some tenths of an eV.", "The lowest plasmon is taken as the first energy at which ε₁ rises through zero with an ε₂ under 2, or under 5 if that zero is sharp. The strongest peak of energy loss can lie far higher. Over 8 eV ε₁ often grazes zero, so the plasmon can be many eV wide, and another zero could have counted. Its energy hasn't been tested against measurement."], "caution": "The crystal's structure or ground state is in some doubt; see the notes after the results.", "values": {"unscreened_plasma_energy_of_free_electrons_eV": 8.33, "lowest_plasmon_eV": 14.36, "interband_onset_eV": null, "reflectance_percent": {"450 nm": 48, "550 nm": 60, "633 nm": 66, "650 nm": 73}, "permittivity_at_633_nm": {"ε1": -7.1, "ε2": 6.1}, "interband_ε2": {"0.5 eV": 42, "0.75 eV": 24, "1 eV": 8.6, "1.25 eV": 4.7, "1.5 eV": 2.7, "2 eV": 6.1, "3 eV": 5.2, "5 eV": 6.9}, "plasmonic_quality_−ε1/ε2_at_633_nm": 1.2, "colour_CIELAB": {"L*": 82, "a*": -1, "b*": 11, "C*": 11}, "sunlight_absorbed_by_an_opaque_piece_percent": 24, "daylight_through_a_10_nm_film_percent": 44, "absorption_of_a_small_sphere_in_water_um2_per_um3": {"400 to 700 nm": 34, "700 to 1350 nm": 1.4}, "mean_interband_ε2_from_800_to_2500_nm": 15}, "structure": {"cell": {"a": 5.956}, "sites": [["Cu", "4a", 0, 0, 0], ["Cu", "4c", 0.25, 0.25, 0.25], ["Pt", "4b", 0.5, 0.5, 0.5], ["Ga", "4d", 0.75, 0.75, 0.75]], "relaxed_in": "r²SCAN", "starting_structure": "a calculated one from the Open Quantum Materials Database"}, "ground_state": {"method": "r²SCAN", "program": "dft", "energy_above_hull_meV_per_atom": 43, "magnetic_order": "none"}, "notes_on_the_results": {"notes": ["The mean ε₁ first rises through zero at 3.13 eV, but with an ε₂ of 5.3 that is too damped to count as a plasmon. The lowest zero that is sharp, or has little loss, is the plasmon at 14.36 eV.", "Up to 8 eV, the mean ε₂ of the transitions between bands has local peaks of 8.0 at 2.2 eV and 8.4 at 4.0 eV. It is already over 1 at 0.3 eV, the lowest energy that is looked at, so no onset is given. A clear window, in which it stays under 1 just above the plasmon, is looked for only where the plasmon lies under 5 eV.", "Between 0.5 and 5 eV, a small sphere of it in water absorbs with its most prominent peak at 2.93 eV, where its cross-section for each volume is 51 μm² per μm³ and ε is −1.8 + 5.6i. By 5 eV that cross-section has risen further, to 64. The sphere's plasmon needs ε₁ near −3.5 and a small ε₂.", "The remaining notes are on the crystal's structure and ground state.", "Another structure of this formula, one from Alexandria in space group I-4m2, lies 29 meV per atom below the crystal."]}, "run_times": {"this_property": ["r²SCAN single point with independent-particle optics (4 atoms, 10×10×10 k-mesh, 59 bands, k·p interpolation between the k-points): 34 s on 4 vCPUs (Intel Xeon)."]}}